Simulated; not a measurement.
{"formula": "HfNAt", "space_group": "Pmmn", "property": "one free layer's structure and bands, and the energy to peel it off the crystal", "method": {"name": "r²SCAN+rVV10, with HSE06 for the gap that is marked so", "program": "dft", "known_error": "In our tests its exfoliation energies lay within the wide scatter of measurements for three crystals and 35% under the one measurement for a fourth, the gaps of 11 monolayers were on average a fifth narrower than tunnelling spectra give on a substrate (which itself narrows them), and the ionisation energies of three dichalcogenides were within 0.15 eV of the usual values on a substrate, so that with the narrow gaps their affinities came out 0.4 to 0.6 eV too large, while wide-gap BN's ionisation energy was 1.5 eV too small. Those tests were all without HSE06."}, "notes": ["The layer's other figures leave out spin–orbit coupling.", "The layer was relaxed with about 14 Å of vacuum between its images, keeping its symmetry, and wasn't tested for distortions or unstable vibrations. Its cell is converged to about 0.3% by its stress, with any steps made between relaxations in fixed cells.", "The space group and the ground state are the bulk crystal's, as are the sizes of the errors in the later notes, though their warnings about the method hold for the layer too.", "The remaining notes are on the crystal's structure and ground state.", "Rough estimates, from structures that learned potentials relaxed, put some other structures of this formula higher, and DFT didn't calculate them.", "Nearly all the compounds of At from which the hull is built are copies of like elements' compounds, so a missing competing phase is likelier than usual.", "Spin–orbit coupling, left out unless a result names it, is strong in At. In our r²SCAN tests it raised four astatides' formation energies by 0.2 eV per At atom, lowered KAtF₄'s by as much, and narrowed the astatides' gaps by up to 0.9 eV.", "The gap in r²SCAN+rVV10 is typically 20 to 30% too narrow, by our tests.", "With spin–orbit coupling a gap in r²SCAN+rVV10 is usually too narrow, so it needn't be nearer the real one than the gap without."], "caution": "Some of these results are doubtful; see the notes after them.", "structure": {"free_layer": {"layer_group_in_its_standard_setting": "pmmn", "cell": {"a": 3.754, "b": 4.099, "gamma": 90.0}, "columns": ["element", "x", "y", "height_Å"], "atoms": [["Hf", 0.75, 0.75, -0.818], ["Hf", 0.25, 0.25, 0.818], ["N", 0.75, 0.25, -0.239], ["N", 0.25, 0.75, 0.239], ["At", 0.25, 0.75, -3.193], ["At", 0.75, 0.25, 3.193]], "relaxed_in": "r²SCAN+rVV10"}, "bulk_crystal": {"origin_choice": 2, "cell": {"a": 3.754, "b": 4.099, "c": 9.649}, "sites": [["Hf", "2a", 0.25, 0.25, 0.0847], ["N", "2b", 0.25, 0.75, 0.0249], ["At", "2b", 0.25, 0.75, 0.6689]], "relaxed_in": "r²SCAN+rVV10", "starting_structure": "a guess, made by putting other elements into another crystal's structure, with its cell estimated from like compounds, by learned potentials and a fit to DFT's volumes"}}, "values": {"exfoliation_energy_meV_per_Å2": 17.6, "exfoliation_energy_meV_per_atom": 45, "layer_band_gap_eV": 1.58, "layer_gap_is_direct": true, "layer_valence_top_at": "Γ", "layer_conduction_bottom_at": "Γ", "layer_band_gap_hse06_eV": 2.08, "layer_band_gap_with_spin_orbit_eV": 1.15, "layer_ionisation_energy_eV": 5.34, "layer_electron_affinity_eV": 3.76, "layer_magnetic_order": "none", "layer_thickness_between_outermost_nuclei_Å": 6.39, "layer_strain_when_freed_percent": 0.0, "layer_spacing_in_the_crystal_Å": 9.65, "shortest_contact_between_layers_Å": 4.28}, "ground_state": {"method": "r²SCAN+rVV10", "program": "dft", "energy_above_hull_meV_per_atom": 0, "magnetic_order": "none"}, "notes_on_the_results": {"notes": ["Where the edges lie is less sure than the gap, since other valleys may come close.", "In HSE06, by the DFT code, at the same positions and without spin–orbit coupling, the layer's gap is 2.08 eV, direct or nearly so. The crystal's gap in HSE06 is 1.94 eV.", "In the DFT code's r²SCAN+rVV10, the layer's gap is 1.15 eV with spin–orbit coupling and 1.58 eV without.", "The shortest contact between the crystal's layers is At–At, which may be partly a chemical bond, unlike those in the van der Waals crystals of our tests."]}, "run_times": {"this_property": ["r²SCAN+rVV10 single point, 6 runs (6 atoms): from 15 s (108 k-points) to 28 s (36 k-points, cell with vacuum) on 4 vCPUs (Intel Xeon), summing to 2.0 min.", "r²SCAN+rVV10 relaxation in a fixed cell, 3 runs (6 atoms, 36 k-points, cell with vacuum): from 40 s (4 steps) to 62 s (5 steps) on 4 vCPUs (Intel Xeon), summing to 2.6 min.", "r²SCAN+rVV10 single point with band energies, 4 runs (6 atoms): from 26 s (36 k-points, bands at 8 k-points, cell with vacuum) to 37 s (30 k-points, bands at 61 k-points) on 4 vCPUs (Intel Xeon), summing to 2.1 min.", "HSE06 single point with band energies, 2 runs (6 atoms): 34 s (30 k-points, bands at 4 k-points) and 60 s (147 k-points, bands at 3 k-points) on 16 vCPUs.", "r²SCAN+rVV10+SOC single point with band energies, 2 runs (6 atoms, 24 k-points, cell with vacuum): 32 s (bands at 12 k-points) and 5.4 min (with a search for the band edges over many further k-points) on 16 vCPUs (AMD EPYC).", "Together these used 2.5 vCPU-hours."]}}